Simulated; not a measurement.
{"material": "amorphous Si₇₀La₁₃Zr₁₀P₇ oxide", "nominal_atomic_percent": {"La": 4.38, "O": 66.33, "P": 2.36, "Si": 23.57, "Zr": 3.37}, "how_its_cells_were_made": "The learned potential PET-MAD-S 1.6 cooled 6 melts of about 100 atoms (starting temperature 3900 to 4300 K) at 86 to 94 K/ps, with its pressure corrected to DFT's, to 45% of their starting temperature, and then to 300 K in a few ps. VASP, in r²SCAN+rVV10 without spin, then relaxed each glass's atoms and volume at 0 K. Springs kept the hot anions from pairing. So fast a quench leaves more disorder than a real glass has, and the composition may really crystallise or unmix.", "cell": "Number 1 of 5. One cell's values scatter about the glass's.", "atoms_in_the_cell": {"La": 4, "O": 67, "P": 2, "Si": 24, "Zr": 4}, "structure": {"method": "A learned potential's quench, last relaxed in r²SCAN+rVV10 by our DFT code.", "cubic_cell_side_angstrom": 11.499, "positions_angstrom": {"La": [[8.64, 6.41, 6.6], [6.13, 4.02, 0.98], [1.18, 10.52, 10.46], [4.12, 1.74, 10.16]], "O": [[4.22, 6.34, 7.63], [4.8, 7.03, 10.21], [1.96, 5.36, 4.95], [9.54, 6.87, 8.52], [6.9, 6.17, 5.01], [6.59, 5.82, 8.61], [0.13, 1.15, 9.95], [7.65, 2.77, 4.12], [2.24, 6.76, 10.91], [7.82, 10.23, 8.21], [6.03, 0.97, 11.08], [0.53, 3.22, 3.95], [10.09, 2.02, 4.9], [11.33, 7.71, 10.33], [7.89, 9.27, 3.41], [9.45, 8.35, 5.95], [2.98, 8.7, 9.34], [9.64, 2.83, 11.25], [4.78, 4.87, 5.14], [2.56, 1.7, 2.19], [9.51, 10.75, 4.77], [1.39, 6.83, 8.42], [7.73, 1.29, 7.22], [5.61, 3.83, 10.12], [10.7, 5.29, 1.99], [8.69, 6.82, 2.9], [9.44, 8.82, 1.28], [3.49, 8.78, 0.46], [2.62, 8.22, 6.56], [2.95, 2.97, 4.89], [10.49, 8.63, 3.58], [0.75, 3.01, 0.7], [0.25, 9.73, 5.59], [7.82, 10.67, 0.42], [3.74, 1.9, 7.38], [5.35, 10.48, 1.3], [8.27, 4.47, 1.69], [7.07, 10.69, 5.65], [0.78, 0.56, 3.72], [11.09, 0.03, 7.58], [2.86, 10.58, 2.42], [0.82, 0.07, 1.11], [2.0, 11.43, 6.47], [3.5, 3.25, 0.33], [5.67, 1.51, 4.79], [6.02, 2.13, 2.36], [7.46, 0.38, 3.4], [5.65, 11.05, 7.85], [10.02, 2.33, 8.19], [0.97, 9.49, 8.08], [2.52, 0.33, 8.99], [1.12, 2.13, 7.68], [4.65, 7.14, 4.42], [7.87, 3.53, 8.82], [8.9, 8.73, 10.32], [5.94, 9.92, 10.3], [9.39, 4.66, 4.2], [8.67, 3.63, 6.39], [10.27, 10.86, 11.24], [5.72, 5.43, 2.85], [0.33, 5.08, 10.21], [9.32, 6.12, 11.03], [10.36, 1.74, 2.36], [2.42, 4.25, 2.54], [5.95, 8.32, 8.2], [5.73, 3.62, 7.41], [3.27, 11.29, 11.4]], "P": [[5.61, 5.91, 4.27], [6.66, 1.68, 3.63]], "Si": [[6.29, 10.97, 0.04], [3.76, 10.3, 1.07], [2.04, 8.26, 8.04], [6.38, 4.18, 8.76], [11.33, 1.44, 8.39], [9.24, 5.31, 2.66], [2.38, 1.08, 7.57], [11.23, 1.83, 3.71], [9.11, 9.79, 0.03], [0.92, 6.52, 9.98], [9.03, 3.23, 4.85], [1.76, 0.32, 2.4], [6.31, 9.8, 8.75], [9.7, 7.33, 10.04], [10.3, 9.32, 5.03], [0.69, 10.56, 6.86], [1.96, 3.97, 4.08], [7.14, 11.29, 7.15], [2.27, 3.1, 1.36], [9.11, 8.36, 2.77], [5.34, 6.88, 8.66], [8.55, 2.63, 7.69], [3.44, 7.81, 10.67], [7.97, 10.6, 4.32]], "Zr": [[10.76, 1.38, 0.42], [10.47, 4.56, 0.14], [3.33, 6.52, 5.8], [4.63, 2.88, 5.89]]}}, "density": {"method": "The volume that VASP's r²SCAN+rVV10 gave after the learned potential's quench.", "known_error": "It was 4% from the measured density (root mean square) in 45 oxide glasses and dense films.", "g_per_cm3": 2.98}, "thermal_conductivity": {"method": "Calculated by the harmonic theory of Allen and Feldman, in r²SCAN+rVV10 without spin, by our plane-wave PAW DFT code. That relaxed the cell's atoms again at its volume, to 0.003 eV/Å, and found its force constants by perturbation theory, at 500 eV and Γ. They were interpolated to 4×4×4 wavevectors, with the long-ranged forces of the Born charges. A mode's diffusivity sums its couplings to the others by the heat flux, and we gave that sum's delta function a Gaussian's standard deviation of 1.4 meV, which is four spacings of the lower half of the modes. The modes have Bose–Einstein statistics, and the structure is frozen at every temperature. Anharmonicity, the long free paths of sound waves, any electrons' heat and a film's interfaces are left out.", "known_error": "It usually reads low, and it failed its check on films. For about 55 bulk oxide glasses at room temperature, it gave a median 0.8 of the measured value, and 0.65 to 1.1 for eight in ten. About a quarter of those were measured as diffusivities, which we multiplied by our own heat capacities. For 19 oxide and nitride films the median was 0.8 too, but that range was 0.5 to 1.6, and it predicted the changes between one laboratory's films no better than assuming none. In–Zn and In–Ga–Zn oxides read 0.45 to 0.75, and no oxide of Hf or Zr could be checked. Other temperatures are nearly unchecked, and the cold values can be much lower still, as Si₃N₄'s was at 100 K.", "at_300_k_w_per_m_k": 0.589, "along_x_y_and_z_at_300_k_w_per_m_k": [0.537, 0.635, 0.595], "by_temperature_w_per_m_k": {"100 K": 0.321, "150 K": 0.423, "200 K": 0.494, "250 K": 0.548, "300 K": 0.589, "400 K": 0.649, "500 K": 0.689, "600 K": 0.715}}, "dielectric_response": {"method": "Perturbation theory in r²SCAN+rVV10 by our DFT code, on a shifted 2×2×2 mesh, with the ions' part from the harmonic modes at Γ. One soft mode can dominate that part in a cell.", "known_error": "These weren't themselves checked against measurements. In 356 oxide cells both constants were a median 2% above those of a method in VASP, whose static constant erred by about 25% against measured oxides. That one was 1.6 to 1.8 times too high for five of nine films with much La or Zr, and only 0.4 to 0.6 of the four highest measured constants, those of Nb₂O₅, SrTa₂O₆, LaLuO₃ and a bismuth borate.", "electronic_dielectric_constant": 2.52, "static_dielectric_constant": 6.51, "mean_born_charges_e": {"La": 3.86, "O": -1.75, "P": 3.71, "Si": 3.23, "Zr": 4.29}}, "notes_on_the_results": {"remarks": ["One melt gave no relaxation. The relaxation stalled."]}, "run_times": ["r²SCAN+rVV10 relaxation, perturbation theory with a field and Allen–Feldman sums in our DFT code (101 atoms): 537 s on 16 vCPUs (AMD EPYC)."]}